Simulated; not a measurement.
{"formula": "Sn4GeTe4Se", "space_group": "R3m", "property": "electronic permittivity and Born charges", "method": {"name": "HSE06 perturbation theory, with the ions held, on the structure from r²SCAN+rVV10", "program": "dft", "known_error": "In our tests of HSE06 on 19 crystals without moments, the electronic permittivity was typically 2% from the measured one, and at worst 35% too low."}, "notes": ["The structure's stability wasn't tested in HSE06.", "The remaining notes are on the crystal's structure and ground state.", "The ground state's two gaps alone don't show whether spin–orbit coupling has inverted the bands.", "With spin–orbit coupling a gap in r²SCAN+rVV10 is usually too narrow, unless the bands are inverted, so it needn't be nearer the real one than the gap without."], "caution": "Some of these results are doubtful; see the notes after them.", "structure": {"cell": {"a": 4.357, "c": 54.724}, "sites": [["Sn", "3a", 0, 0, 0], ["Sn", "3a", 0, 0, 0.1933], ["Sn", "3a", 0, 0, 0.4033], ["Sn", "3a", 0, 0, 0.5966], ["Ge", "3a", 0, 0, 0.8021], ["Te", "3a", 0, 0, 0.1089], ["Te", "3a", 0, 0, 0.3023], ["Te", "3a", 0, 0, 0.7056], ["Te", "3a", 0, 0, 0.899], ["Se", "3a", 0, 0, 0.501]], "relaxed_in": "r²SCAN+rVV10", "starting_structure": "a calculated one from the Materials Project"}, "values": {"electronic_permittivity": null, "refractive_index": null, "principal_refractive_indices": null, "birefringence": null, "reflectance_below_the_gap": null, "electronic_polarisability_Å3_per_formula_unit": null, "electronic_permittivity_tensor": null, "born_charges_e": null}, "ground_state": {"method": "r²SCAN+rVV10", "program": "dft", "energy_above_hull_meV_per_atom": 28, "magnetic_order": "none"}, "notes_on_the_results": {"notes": ["The numbers that follow are only as calculated, and are too unsure to count as results. The response to a field didn't converge with the k-points of our usual mesh, and no finer one was run.", "Electronic permittivity ε∞, with the ions held: 31.86 in the plane of a and b and 29.54 along c, with a mean of 31.08. Well below the gap and above the vibrations, the mean gives a refractive index of 5.575, and the birefringence is 0.210, with the lower index for a field along c.", "Born charges in e, as means over directions, with their range over an element's sites: Sn +5.31 to +5.58, Ge +5.61, Te −5.37 to −5.12, Se −6.17.", "Where the gap without exact exchange is narrow or closed, as it is here, HSE06's electronic permittivity can be far off.", "Spin–orbit coupling more than halves the gap in r²SCAN+rVV10, so these values, which leave it out, may be far off.", "The remaining notes are on the crystal's structure and ground state.", "In r²SCAN+rVV10, a gap as narrow as this crystal's is often half the real one, or less."]}, "run_times": {"this_property": ["HSE06 single point (10 atoms, 25 k-points): 24 s on 16 vCPUs (Intel Xeon).", "HSE06 DFPT permittivity and Born charges with their ground state (10 atoms, 25 k-points): 9.1 min on 32 vCPUs (Intel Xeon).", "Together these used 5.0 vCPU-hours."]}}